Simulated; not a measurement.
{"formula": "La2CuSb4", "space_group": "P-4m2", "property": "Bader charges", "method": {"name": "r²SCAN+rVV10, with Bader's analysis of the density", "program": "our DFT code", "known_error": "In our tests on over 100 crystals, our DFT code's and VASP's mean charges of an element differed by 0.01 e in the median, and by about 0.3 e at most, in perchlorates, where our DFT code's match a calculation with all the electrons."}, "notes": ["Sites are numbered by element in the order of the structure's list, and are given only where an element's atoms differ by 0.05 e or more.", "A Bader charge is not an oxidation state: in a salt it's usually smaller, and in an alloy it also counts how the atoms share the space.", "Our own script averages the atoms' charges, and gives any maximum of the density on a bond between two like atoms of a non-metal or metalloid to those atoms.", "Electrons between the atoms, as in an electride, count as an atom's unless the density has a maximum there.", "The values leave out spin–orbit coupling."], "values": {"mean_charges_e": {"La": 1.51, "Cu": -0.29, "Sb": -0.69}, "charges_of_unlike_sites_e": {"Sb1": -0.55, "Sb2": -0.54, "Sb3": -0.82}, "mean_basin_volumes_Å3": {"La": 22.8, "Cu": 15.5, "Sb": 33.0}}, "structure": {"cell": {"a": 4.412, "c": 9.921}, "sites": [["La", "2g", 0, 0.5, 0.2364], ["Cu", "1a", 0, 0, 0], ["Sb", "1c", 0.5, 0.5, 0.5], ["Sb", "1d", 0, 0, 0.5], ["Sb", "2g", 0, 0.5, 0.8686]], "relaxed_in": "r²SCAN+rVV10", "starting_structure": "a calculated one from the Alexandria database"}, "ground_state": {"method": "r²SCAN+rVV10", "program": "our DFT code", "energy_above_hull_meV_per_atom": 6, "magnetic_order": "none"}, "run_times": {"this_property": ["Our DFT code, r²SCAN+rVV10 single point with Bader charges (7 atoms, 486 k-points): 40 s on 4 vCPUs (AMD EPYC)."]}}